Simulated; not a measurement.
{"series": "Ions by the loss of OH from WClₙ(OH), in the gas", "what_changes": "the number of Cl ligands, n", "about": "These values are gathered from the members' own records, and the series may have further members that aren't given here. A pair of members is compared in the methods that have both. The methods disagree on it if two put it in opposite orders, each by more than any stated margin, and it's otherwise too close to tell if one is within that margin. Signs are counted likewise. A percentage is null where the mean size is within the margin. Agreement between methods doesn't show that they're right.", "quantities": [{"quantity": "the threshold at 0 K of dissociative attachment, with the electron on what is lost, in eV", "methods_and_checks": ["A threshold is the least energy that an electron has to bring for the parts at rest, with no barrier or resonance calculated, and a negative one means that the step gives out energy. Single points in PySCF, in a triple-zeta basis with diffuse functions (quadruple zeta for CCSD(T)), on ωB97X-D3(BJ) structures, with a shared spin–orbit shift and, unless the value is vertical, zero-point energy. A member may never have been made. Each ion has the lowest form that any start reached. Other isomers weren't searched for, and may lie lower. Thresholds of attachment aren't checked against measurements."], "members": [{"member": "e⁻ + W(OH) → W + OH⁻", "note": "The methods disagree on the spin of W(OH): the sextet is lower in PBE0-D3(BJ) and r²SCAN-D4, by up to 0.45 eV. The relaxed W(OH) is taken as the quartet in every method. The spin–orbit shift, which is only rough for a transition metal's ions, is 0.36 eV for this value. Its own record has more doubts.", "ωB97M-V": 2.95, "PBE0-D3(BJ)": 2.5, "r²SCAN-D4": 2.41, "B2GP-PLYP-D3(BJ)": 2.9, "CCSD(T)": 2.7}, {"member": "e⁻ + WCl(OH) → WCl + OH⁻", "note": "The methods disagree on the spin of WCl(OH): the quintet is lower in PBE0-D3(BJ) and r²SCAN-D4, by up to 0.24 eV. The relaxed WCl(OH) is taken as the triplet in every method. The methods disagree on the spin of WCl(OH): the singlet is lower in r²SCAN-D4, by up to 0.13 eV. The relaxed WCl(OH) is taken as the triplet in every method.", "ωB97M-V": 3.58, "PBE0-D3(BJ)": 3.15, "r²SCAN-D4": 3.03, "B2GP-PLYP-D3(BJ)": 3.53, "CCSD(T)": 3.33}, {"member": "e⁻ + WCl2(OH) → WCl2 + OH⁻", "note": "The triplet of WCl2 lies too close to its quintet to be sure of its spin.", "ωB97M-V": 3.15, "PBE0-D3(BJ)": 3.18, "r²SCAN-D4": 3.23, "B2GP-PLYP-D3(BJ)": 3.17, "CCSD(T)": 3.03}, {"member": "e⁻ + WCl3(OH) → WCl3 + OH⁻", "ωB97M-V": 2.46, "PBE0-D3(BJ)": 2.51, "r²SCAN-D4": 2.62, "B2GP-PLYP-D3(BJ)": 2.49, "CCSD(T)": 2.34}, {"member": "e⁻ + WCl4(OH) → WCl4 + OH⁻", "ωB97M-V": 1.75, "PBE0-D3(BJ)": 1.88, "r²SCAN-D4": 1.99, "B2GP-PLYP-D3(BJ)": 1.87, "CCSD(T)": 1.76}, {"member": "e⁻ + WCl5(OH) → WCl5 + OH⁻", "ωB97M-V": 0.99, "PBE0-D3(BJ)": 1.25, "r²SCAN-D4": 1.5, "B2GP-PLYP-D3(BJ)": 1.28, "CCSD(T)": 1.1}], "agreement": {"margin": 0.05, "all methods": {"on_each_member's_sign": {"agree": 6, "disagree": 0}, "on_each_pair's_order": {"agree": 13, "disagree": 2}}, "PBE0-D3(BJ) against ωB97M-V": {"on_each_member's_sign": {"agree": 6, "disagree": 0}, "on_each_pair's_order": {"agree": 13, "disagree": 0, "too_close_to_tell": 2}, "mean_difference": -0.0683, "mean_absolute_difference_as_percent_of_the_mean_size": 9.1, "mean_absolute_difference_in_changes_between_members_as_percent_of_their_mean_size": 29.8}, "r²SCAN-D4 against ωB97M-V": {"on_each_member's_sign": {"agree": 6, "disagree": 0}, "on_each_pair's_order": {"agree": 13, "disagree": 2}, "mean_difference": -0.0167, "mean_absolute_difference_as_percent_of_the_mean_size": 14.0, "mean_absolute_difference_in_changes_between_members_as_percent_of_their_mean_size": 43.8}, "B2GP-PLYP-D3(BJ) against ωB97M-V": {"on_each_member's_sign": {"agree": 6, "disagree": 0}, "on_each_pair's_order": {"agree": 15, "disagree": 0}, "mean_difference": 0.06, "mean_absolute_difference_as_percent_of_the_mean_size": 3.8, "mean_absolute_difference_in_changes_between_members_as_percent_of_their_mean_size": 12.6}, "CCSD(T) against ωB97M-V": {"on_each_member's_sign": {"agree": 6, "disagree": 0}, "on_each_pair's_order": {"agree": 15, "disagree": 0}, "mean_difference": -0.103, "mean_absolute_difference_as_percent_of_the_mean_size": 5.8, "mean_absolute_difference_in_changes_between_members_as_percent_of_their_mean_size": 14.6}}}, {"quantity": "the threshold at 0 K of dissociative ionisation, in eV", "methods_and_checks": ["A threshold is the least energy that an electron has to bring for the parts at rest, with no barrier or resonance calculated, and a negative one means that the step gives out energy. Single points in PySCF, in a triple-zeta basis with diffuse functions (quadruple zeta for CCSD(T)), on ωB97X-D3(BJ) structures, with a shared spin–orbit shift and, unless the value is vertical, zero-point energy. A member may never have been made. Each ion has the lowest form that any start reached. Other isomers weren't searched for, and may lie lower. The check that follows covers only the members that are marked as within it. On 16 measured thresholds of dissociative ionisation (of halomethanes, three hydrides and three carbonyls), ωB97M-V is off by a mean of 0.25 eV (2.1%), which passes the limit of 3% that was set beforehand, as do its trends."], "members": [{"member": "e⁻ + W(OH) → W⁺ + OH + 2 e⁻", "note": "The methods disagree on the spin of W(OH): the sextet is lower in PBE0-D3(BJ) and r²SCAN-D4, by up to 0.45 eV. The relaxed W(OH) is taken as the quartet in every method.", "ωB97M-V": 12.23, "PBE0-D3(BJ)": 11.89, "r²SCAN-D4": 11.94, "B2GP-PLYP-D3(BJ)": 12.16, "CCSD(T)": 12.12}, {"member": "e⁻ + WCl(OH) → WCl⁺ + OH + 2 e⁻", "note": "The methods disagree on the spin of WCl(OH): the quintet is lower in PBE0-D3(BJ) and r²SCAN-D4, by up to 0.24 eV. The relaxed WCl(OH) is taken as the triplet in every method. The methods disagree on the spin of WCl(OH): the singlet is lower in r²SCAN-D4, by up to 0.13 eV. The relaxed WCl(OH) is taken as the triplet in every method.", "ωB97M-V": 13.2, "PBE0-D3(BJ)": 12.71, "r²SCAN-D4": 12.63, "B2GP-PLYP-D3(BJ)": 13.11, "CCSD(T)": 13.02}, {"member": "e⁻ + WCl2(OH) → WCl2⁺ + OH + 2 e⁻", "ωB97M-V": 12.89, "PBE0-D3(BJ)": 12.77, "r²SCAN-D4": 12.76, "B2GP-PLYP-D3(BJ)": 12.82, "CCSD(T)": 12.79}, {"member": "e⁻ + WCl3(OH) → WCl3⁺ + OH + 2 e⁻", "note": "The singlet of WCl3⁺ lies too close to its triplet to be sure of its spin.", "ωB97M-V": 12.47, "PBE0-D3(BJ)": 12.31, "r²SCAN-D4": 12.3, "B2GP-PLYP-D3(BJ)": 12.36, "CCSD(T)": 12.37}, {"member": "e⁻ + WCl4(OH) → WCl4⁺ + OH + 2 e⁻", "ωB97M-V": 11.71, "PBE0-D3(BJ)": 11.55, "r²SCAN-D4": 11.56, "B2GP-PLYP-D3(BJ)": 11.58, "CCSD(T)": 11.67}, {"member": "e⁻ + WCl5(OH) → WCl5⁺ + OH + 2 e⁻", "ωB97M-V": 11.51, "PBE0-D3(BJ)": 11.38, "r²SCAN-D4": 11.45, "B2GP-PLYP-D3(BJ)": 11.43, "CCSD(T)": 11.5}], "agreement": {"margin": 0.05, "all methods": {"on_each_member's_sign": {"agree": 6, "disagree": 0}, "on_each_pair's_order": {"agree": 14, "disagree": 1}}, "PBE0-D3(BJ) against ωB97M-V": {"on_each_member's_sign": {"agree": 6, "disagree": 0}, "on_each_pair's_order": {"agree": 14, "disagree": 1}, "mean_difference": -0.233, "mean_absolute_difference_as_percent_of_the_mean_size": 1.9, "mean_absolute_difference_in_changes_between_members_as_percent_of_their_mean_size": 20.3}, "r²SCAN-D4 against ωB97M-V": {"on_each_member's_sign": {"agree": 6, "disagree": 0}, "on_each_pair's_order": {"agree": 14, "disagree": 1}, "mean_difference": -0.228, "mean_absolute_difference_as_percent_of_the_mean_size": 1.9, "mean_absolute_difference_in_changes_between_members_as_percent_of_their_mean_size": 24.9}, "B2GP-PLYP-D3(BJ) against ωB97M-V": {"on_each_member's_sign": {"agree": 6, "disagree": 0}, "on_each_pair's_order": {"agree": 15, "disagree": 0}, "mean_difference": -0.0917, "mean_absolute_difference_as_percent_of_the_mean_size": 0.7, "mean_absolute_difference_in_changes_between_members_as_percent_of_their_mean_size": 3.5}, "CCSD(T) against ωB97M-V": {"on_each_member's_sign": {"agree": 6, "disagree": 0}, "on_each_pair's_order": {"agree": 15, "disagree": 0}, "mean_difference": -0.09, "mean_absolute_difference_as_percent_of_the_mean_size": 0.7, "mean_absolute_difference_in_changes_between_members_as_percent_of_their_mean_size": 8.7}}}, {"quantity": "the threshold at 0 K of dissociative attachment, with the electron on what remains, in eV", "methods_and_checks": ["A threshold is the least energy that an electron has to bring for the parts at rest, with no barrier or resonance calculated, and a negative one means that the step gives out energy. Single points in PySCF, in a triple-zeta basis with diffuse functions (quadruple zeta for CCSD(T)), on ωB97X-D3(BJ) structures, with a shared spin–orbit shift and, unless the value is vertical, zero-point energy. A member may never have been made. Each ion has the lowest form that any start reached. Other isomers weren't searched for, and may lie lower. Thresholds of attachment aren't checked against measurements."], "members": [{"member": "e⁻ + W(OH) → W⁻ + OH", "note": "The methods disagree on the spin of W(OH): the sextet is lower in PBE0-D3(BJ) and r²SCAN-D4, by up to 0.45 eV. The relaxed W(OH) is taken as the quartet in every method. The spin–orbit shift, which is only rough for a transition metal's ions, is 0.34 eV for this value.", "ωB97M-V": 3.59, "PBE0-D3(BJ)": 3.32, "r²SCAN-D4": 3.33, "B2GP-PLYP-D3(BJ)": 3.63, "CCSD(T)": 3.38}, {"member": "e⁻ + WCl(OH) → WCl⁻ + OH", "note": "The methods disagree on the spin of WCl(OH): the quintet is lower in PBE0-D3(BJ) and r²SCAN-D4, by up to 0.24 eV. The relaxed WCl(OH) is taken as the triplet in every method. The methods disagree on the spin of WCl(OH): the singlet is lower in r²SCAN-D4, by up to 0.13 eV. The relaxed WCl(OH) is taken as the triplet in every method.", "ωB97M-V": 3.6, "PBE0-D3(BJ)": 3.38, "r²SCAN-D4": 3.36, "B2GP-PLYP-D3(BJ)": 3.72, "CCSD(T)": 3.43}, {"member": "e⁻ + WCl2(OH) → WCl2⁻ + OH", "note": "The methods disagree on the spin of WCl2⁻: the sextet is lower in PBE0-D3(BJ) and r²SCAN-D4, by up to 0.41 eV. The relaxed WCl2⁻ is taken as the quartet in every method.", "ωB97M-V": 2.7, "PBE0-D3(BJ)": 2.98, "r²SCAN-D4": 3.2, "B2GP-PLYP-D3(BJ)": 2.87, "CCSD(T)": 2.75}, {"member": "e⁻ + WCl3(OH) → WCl3⁻ + OH", "ωB97M-V": 2.32, "PBE0-D3(BJ)": 2.3, "r²SCAN-D4": 2.5, "B2GP-PLYP-D3(BJ)": 2.49, "CCSD(T)": 2.26}, {"member": "e⁻ + WCl4(OH) → WCl4⁻ + OH", "ωB97M-V": 1.15, "PBE0-D3(BJ)": 1.33, "r²SCAN-D4": 1.64, "B2GP-PLYP-D3(BJ)": 1.51, "CCSD(T)": 1.28}, {"member": "e⁻ + WCl5(OH) → WCl5⁻ + OH", "note": "CCSD(T) is unsure, since its triples move it by 0.82 eV for this value.", "ωB97M-V": -0.88, "PBE0-D3(BJ)": -0.47, "r²SCAN-D4": -0.01, "B2GP-PLYP-D3(BJ)": -0.25, "CCSD(T)": -0.57}], "agreement": {"margin": 0.05, "all methods": {"on_each_member's_sign": {"agree": 5, "disagree": 0, "too_close_to_tell": 1}, "on_each_pair's_order": {"agree": 14, "disagree": 0, "too_close_to_tell": 1}}, "PBE0-D3(BJ) against ωB97M-V": {"on_each_member's_sign": {"agree": 6, "disagree": 0}, "on_each_pair's_order": {"agree": 14, "disagree": 0, "too_close_to_tell": 1}, "mean_difference": 0.06, "mean_absolute_difference_as_percent_of_the_mean_size": 9.7, "mean_absolute_difference_in_changes_between_members_as_percent_of_their_mean_size": 16.9}, "r²SCAN-D4 against ωB97M-V": {"on_each_member's_sign": {"agree": 5, "disagree": 0, "too_close_to_tell": 1}, "on_each_pair's_order": {"agree": 14, "disagree": 0, "too_close_to_tell": 1}, "mean_difference": 0.257, "mean_absolute_difference_as_percent_of_the_mean_size": 17.8, "mean_absolute_difference_in_changes_between_members_as_percent_of_their_mean_size": 27.2}, "B2GP-PLYP-D3(BJ) against ωB97M-V": {"on_each_member's_sign": {"agree": 6, "disagree": 0}, "on_each_pair's_order": {"agree": 14, "disagree": 0, "too_close_to_tell": 1}, "mean_difference": 0.248, "mean_absolute_difference_as_percent_of_the_mean_size": 10.5, "mean_absolute_difference_in_changes_between_members_as_percent_of_their_mean_size": 12.2}, "CCSD(T) against ωB97M-V": {"on_each_member's_sign": {"agree": 6, "disagree": 0}, "on_each_pair's_order": {"agree": 14, "disagree": 0, "too_close_to_tell": 1}, "mean_difference": 0.00833, "mean_absolute_difference_as_percent_of_the_mean_size": 6.5, "mean_absolute_difference_in_changes_between_members_as_percent_of_their_mean_size": 12.0}}}]}